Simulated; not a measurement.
{"formula": "Y5ScN6", "space_group": "C2/m", "property": "point defect", "of": {"defect": "Co on Sc's site"}, "method": {"name": "r²SCAN supercell at one k-point, searched from several starting structures in PBEsol, corrected for its size, and set against HSE06's band edges", "program": "VASP 6.6.1, with our DFT code for the band edges and the permittivity, and pydefect 0.10.1 for the correction", "known_error": "Twenty-nine levels of Ti to Cu, nearly all in tetrahedral semiconductors, were 0.2 eV from measured ones on average, but both in gaps of over 3.5 eV were 0.8 too high; formation energies were 0.5 eV off for Schottky and Frenkel pairs, nearly all in halides, and a like calculation of neutral oxygen vacancies was 0.8 eV off."}, "notes": ["Charges from +4 to −2 were calculated, in a supercell of 60 atoms whose images lie 9.7 Å apart. There, at one mean-value k-point, away from Γ, VASP relaxed 42 defect structures with PBEsol, and then, with r²SCAN, the best at each charge that the defect held. A relaxation stops, often at its first step in the second functional, once it is predicted to gain under 4 meV more in the first or 8 meV in the second, and that gain is counted. One that runs out of steps may have up to 50 meV left. The size correction (after Kumagai and Oba) uses a static permittivity of 94 to 135 by axis.", "N₂ is taken as no richer than at 1000 K and 1 bar, and all else is at 0 K."], "caution": "Some of these results are doubtful; see the notes after them.", "values": {"host_band_gap_eV": 1.07, "stable_charges": [1, 0, -1], "further_charges_may_be_stable": true, "transition_levels": [{"charges": "+1/0", "above_valence_band_eV": 0.33, "below_conduction_band_eV": 0.74}, {"charges": "0/-1", "above_valence_band_eV": 0.63, "below_conduction_band_eV": 0.44}], "formation_energy_with_fermi_level_at_valence_band_top_eV": {"+1": 2.48, "0": 2.81, "-1": 3.44, "-2": 4.61}, "formation_energy_with_fermi_level_in_mid_gap_eV": 2.81, "growth_for_these_energies": {"favours_the_defect": "most", "chemical_potentials_from_elements_at_0_K_eV": {"Co": 0.0, "Sc": -3.33}, "in_equilibrium_with": ["the phases into which the crystal would decompose, in its place", "elemental Co", "N₂ gas at 1000 K and 1 bar", "solid ScN from the Materials Project"]}, "unpaired_electrons": {"+1": 5, "0": 4, "-1": 3}, "capture_of_a_carrier": {"charge_before": -1, "captures": "hole", "zero_phonon_line_eV": 0.63, "relaxation_energy_eV": 0.49, "mean_phonon_energy_meV": 38, "huang_rhys_factor": 13.0, "classical_barrier_to_nonradiative_capture_eV": 0.01, "emission_peak_if_radiative_eV": null, "emission_width_at_300_K_eV": null}}, "structure": {"cell": {"a": 5.923, "b": 10.26, "c": 5.92, "beta": 109.47}, "sites": [["Y", "2a", 0, 0, 0], ["Y", "4g", 0, 0.335, 0], ["Y", "4h", 0, 0.1669, 0.5], ["Sc", "2d", 0, 0.5, 0.5], ["N", "4i", 0.2568, 0, 0.7452], ["N", "8j", 0.2443, 0.3375, 0.7455]], "relaxed_in": "r²SCAN", "starting_structure": "a calculated one from the Alexandria database"}, "ground_state": {"method": "r²SCAN", "program": "our DFT code", "energy_above_hull_meV_per_atom": 35, "magnetic_order": "none"}, "notes_on_the_results": {"notes": ["Aligned by the mean electrostatic potential, HSE06's valence-band top lies 0.47 eV below r²SCAN's, and its conduction-band bottom 0.05 eV above r²SCAN's, whose gap is 0.55 eV with the supercell's settings. Unless it is said below, a deep level stays put while those edges move, so its depth changes by that edge's shift.", "It isn't clear whether one of its orbitals shifts with a band edge from r²SCAN to HSE06, which leaves its level (+2/+1) unsettled.", "At a charge of 0, with four unpaired electrons and 72% of the atoms' spin on one Co, it has 3 N at 1.93 to 2.05 Å, where Sc had 6 N at 2.36 Å (of which 3 N are now 2.91 Å away), and lies 0.5 Å off the site. At a charge of −1, with three unpaired electrons and 82% of the atoms' spin on one Co, it has 3 N at 2.18 to 2.36 Å, where Sc had 6 N at 2.36 Å (of which 3 N are now 2.67 to 2.72 Å away), and lies 0.3 Å off the site. At a charge of +1, with five unpaired electrons and 62% of the atoms' spin on one Co, it has 3 N at 1.95 Å, where Sc had 6 N at 2.36 Å (of which 3 N are now 2.86 to 2.89 Å away), and lies 0.5 Å off the site. At a charge of +2, with four unpaired electrons and 65% of the atoms' spin on one Co, it has 3 N at 1.88 to 1.95 Å, where Sc had 6 N at 2.36 Å (of which 3 N are now 2.84 to 2.92 Å away), and lies 0.5 Å off the site.", "At a charge of +4 it or the atoms near it can rearrange, but the best such structure that was found misses being stable by 0.60 eV where it comes nearest: it has 6 N at 1.85 to 2.50 Å, where Sc had 6 N at 2.36 Å, and lies 0.4 Å off the site, and 2 N atoms have moved 1.0 to 1.2 Å towards the defect's site, and two N have formed a bond of 1.26 Å.", "These energies put the crystal 35 meV per atom above its competing phases of other formulas, so it is taken as level with them, which narrows the chemical potentials' range or fixes them.", "At a charge of −1 the defect can capture a hole from the valence-band top, which frees 0.63 eV. The atoms then move, by 2.8 amu^½ Å in mass-weighted distance, and give 0.49 eV to phonons, so the emission peaks at 0.14 eV. Of that relaxation, 0.18 eV is the correction for the cell's size, mostly for the ions' polarisation beyond it. The motion and its forces are only those within the cell. By the forces that set off that motion, the phonons' mean energy is 38 meV, and so the Huang–Rhys factor is 13. That makes the band 0.32 eV wide at half its height in the cold, and 0.41 eV at 300 K. The two states' parabolas cross 0.01 eV up, which is the classical barrier to capture without light. Any error in HSE06's gap passes into these energies. Stiff modes rule the phonons' mean energy, so the Huang–Rhys factor is a lower bound. This isn't the light of a transition within Co's own d or f shells, which wasn't calculated. By these energies so much of what the capture frees goes to phonons that it would hardly give light, so its peak and width are only for information. In our tests in GaN, this method's emission peaks were 0.15 to 0.9 eV too low.", "Where Co has a partly filled d or f shell, its levels are less sure, since r²SCAN misplaces such a shell. The spin isn't settled, since with two unpaired electrons the charge of +2 lies only about 0.12 eV higher than with four. At a charge of +4 a state with two unpaired electrons lay lowest in PBEsol, but had some of its charge in a band. So the one that was kept, with no unpaired electrons, may be an excited state, and that charge more stable than it seems.", "The energy at a charge of +2 turns on whether one of its orbitals shifts with a band edge from r²SCAN to HSE06, so neither that nor its levels are settled. Whether a charge more positive than +1 is stable isn't known, since that turns on an energy that this method can't give.", "These numbers aren't settled, and are only for information. With the Fermi level at the valence-band top, the formation energy came out at 3.06 eV at a charge of +4, 2.54 eV at +3 and 2.46 eV at +2. Counted from the valence-band top, the runs put the level (+2/+1) at 0.02 eV.", "The level (+1/0) lies inside r²SCAN's own valence band, and would leave the gap if it moved with that edge to HSE06's. An electron that might trap itself beside it wasn't sought. Only the nearest neighbours are listed, so longer bonds may be left out.", "The remaining notes are on the crystal's structure and ground state.", "At its size, the gap in r²SCAN is typically 20 to 40% too narrow, by our tests, and can be under half the real one."]}, "run_times": {"this_property": ["Our DFT code, r²SCAN single point (12 atoms, 4×4×4 k-mesh): 7 s on 4 vCPUs (AMD EPYC).", "Our DFT code, HSE06 single point with band energies (12 atoms, 100 k-points, bands at 5 k-points): 63 s on 16 vCPUs (AMD EPYC).", "Our DFT code, r²SCAN single point with band energies (12 atoms, 5×5×5 k-mesh, bands at 4 k-points): 13 s on 4 vCPUs (AMD EPYC).", "Our DFT code, r²SCAN DFPT Γ-point phonons, permittivity and Born charges with their ground state (12 atoms, 135 k-points, 525-point k-mesh for the density and further k-points of its own for the field's response): 1.7 min on 16 vCPUs (AMD EPYC).", "pydefect, finite-size charge corrections, 45 runs: 2 to 3 s each on 4 vCPUs, summing to 97 s.", "Its runs, timed or not, include those on the perfect crystal, and any on an element, but not those behind its hull of competing phases."]}}